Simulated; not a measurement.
{"molecule": "Ir(C5Me5)(CO)", "what": "The cross section and rate for the ionisation of carbonyl(pentamethylcyclopentadienyl)iridium by electrons, with its polarisability, in the gas", "formula": "C11H15IrO", "ligands": {"C5Me5": "pentamethylcyclopentadienyl", "CO": "carbonyl"}, "about": "Each species is calculated as one molecule in vacuum, in its lowest form found. Molecules are chosen to fill series, and some have never been made.", "series": ["The ions of Ir(CO)X, in the gas", "The ions of Ir(C5Me5)L (L neutral), in the gas", "The ions of Ir(C5Me5)(CO)ₙ, in the gas"], "method": {"structure": "The lowest form found of the neutral, a triplet, from starts that the learned potential OrbMol-v2 proposed. It was relaxed in ωB97X-D3(BJ), in PySCF.", "cross_section": "The binary-encounter-Bethe (BEB) model of Kim and Rudd (Phys. Rev. A 50, 3954), a formula with no fitted constant, on the binding and kinetic energies of Hartree–Fock orbitals from PySCF 2.15.1. Those are in def2-TZVP. The level with the largest share (91%) of the orbital that ωB97X-D3(BJ)'s ion lacks is moved to ωB97M-V's vertical ionisation energy, as is any that lies above that, and the others keep Hartree–Fock's energies, which are often too deep. The rates depend strongly on those levels, so they're rougher than the peak. It's the total over all the ions that a collision gives, but leaves out excitation followed by autoionisation. Orbitals of like energies are listed together. Atoms beyond Ne have that basis uncontracted, and SBKJC core potentials, after Huo and Kim (Chem. Phys. Lett. 319, 576). Ionisation from those cores is left out.", "on_G₀W₀'s_levels": "The same sum, on ωB97X-D3(BJ)'s orbitals in that basis, with their binding energies from PySCF's G₀W₀ (density-fitted, by analytic continuation), and with no level moved. Each estimates a band of the photoelectron spectrum, without spin–orbit coupling, though beyond about 20 eV a real band often breaks up into satellites. Levels that DFT puts deeper than 40 eV only keep DFT's energies, and are marked so. A level's make-up is Löwdin's, in the free atoms' orbitals. Each spin has levels of its own, which only roughly stand for the ion's multiplets.", "dipole_and_polarisability": "ωB97M-V without its VV10 term, in PySCF, with all electrons in x2c-TZVPPall and diffuse functions. The polarisability is the electronic part alone, from the dipole in small static fields."}, "checks_against_measurements": ["On 1 measured peak cross section of a transition metal's compound, BEB on Hartree–Fock's levels is off by 0.30 Å² (2.0%), but that is too few to judge. BEB on G₀W₀'s levels is off by 9.7%.", "The rates, and the cross sections away from the peak, aren't checked.", "On 23 measured first photoelectron bands of transition metals' compounds (mostly closed shells), G₀W₀ is off by a mean of 0.25 eV (2.6%) and at most 0.7 eV, which passes the limit of 5% that was set beforehand. Their deeper levels aren't checked.", "On 16 measured polarisabilities (of hydrides, halides, three metallocenes and OsO4), ωB97M-V is off by a mean of 0.31 Å³ (3.6%), which passes the limit of 6% that was set beforehand, as do its trends. It had no case like this one, so this counts as unchecked."], "doubts": ["Some of these results are doubtful; see the notes after them."], "vertical_ionisation_energy_eV": {"ωB97M-V": 6.33, "PBE0-D3(BJ)": 6.3, "r²SCAN-D4": 6.34, "B2GP-PLYP-D3(BJ)": 6.24}, "Hartree–Fock_orbitals_[binding_eV,kinetic_eV,electrons]": [[7.0, 31.0, 1, "moved to the ionisation energy"], [7.2, 37.0, 1], [8.6, 41.0, 1], [9.2, 40.9, 1], [10.0, 47.8, 2], [10.4, 51.8, 2], [10.9, 54.5, 1], [11.2, 51.7, 2], [12.0, 50.2, 1], [13.1, 31.6, 1], [13.2, 38.1, 4], [13.4, 32.3, 1], [14.4, 30.3, 2], [14.4, 37.1, 3], [14.7, 38.1, 1], [15.1, 27.5, 8], [15.9, 25.6, 4], [16.2, 30.5, 3], [16.2, 35.9, 1], [16.2, 44.8, 1], [16.3, 49.8, 1], [16.8, 29.4, 2], [16.9, 51.7, 2], [17.4, 34.6, 2], [18.1, 45.3, 1], [18.4, 48.6, 1], [19.4, 34.8, 4], [21.4, 63.7, 2], [23.4, 40.0, 4], [26.5, 35.7, 6], [28.8, 37.7, 4], [32.7, 37.6, 2], [39.9, 76.8, 2], [65.0, 60.2, 3], [67.3, 59.9, 3], [113.6, 45.7, 2], [306.2, 435.9, 22], [561.0, 794.4, 2]], "BEB_cross_section_Å²": {"8 eV": 0.449, "10 eV": 1.26, "12 eV": 2.55, "15 eV": 4.95, "20 eV": 11.2, "30 eV": 21.1, "50 eV": 29.5, "70 eV": 31.5, "100 eV": 30.9, "200 eV": 24.8, "500 eV": 14.7, "1000 eV": 8.95}, "its_peak": {"eV": 76, "Å²": 31.6}, "BEB_rate_coefficient_for_Maxwellian_electrons_m³_per_s": {"kT = 2 eV": {"value": 1.7e-15, "with_the_methods'_highest_and_lowest_ionisation_energies": [1.6e-15, 1.7e-15]}, "kT = 3 eV": {"value": 8.9e-15, "with_the_methods'_highest_and_lowest_ionisation_energies": [8.9e-15, 9e-15]}, "kT = 5 eV": {"value": 4.6e-14, "with_the_methods'_highest_and_lowest_ionisation_energies": [4.6e-14, 4.6e-14]}, "kT = 10 eV": {"value": 2.2e-13, "with_the_methods'_highest_and_lowest_ionisation_energies": [2.2e-13, 2.2e-13]}}, "on_G₀W₀'s_levels": {"G₀W₀_levels_[binding_eV,kinetic_eV,electrons,make-up]": [[6.5, 35.9, 1, "45% C 2p, 22% Ir 6s"], [6.6, 42.7, 1, "59% C 2p, 24% Ir 5d"], [7.5, 51.1, 1, "78% Ir 5d"], [7.8, 51.2, 1, "70% Ir 5d, 20% C 2p"], [8.1, 50.5, 1, "75% Ir 5d"], [8.5, 53.7, 2, "76% Ir 5d"], [9.0, 42.0, 1, "55% C 2p, 31% Ir 5d"], [9.0, 54.3, 1, "76% Ir 5d"], [9.4, 44.0, 1, "48% C 2p, 39% Ir 5d"], [9.7, 43.6, 1, "48% C 2p, 36% Ir 5d"], [10.2, 46.8, 1, "44% Ir 5d, 42% C 2p"], [12.0, 32.3, 1, "67% C 2p, 22% H 1s"], [12.1, 38.7, 4, "79% C 2p"], [12.3, 32.5, 1, "65% C 2p, 24% H 1s"], [13.1, 38.7, 4, "80% C 2p"], [13.6, 29.9, 2, "60% C 2p, 38% H 1s"], [14.2, 28.1, 8, "62% C 2p, 34% H 1s"], [14.6, 33.9, 1, "54% C 2p, 22% H 1s"], [14.6, 47.6, 4, "52% O 2p, 37% C 2p"], [14.9, 30.6, 7, "63% C 2p, 25% H 1s"], [14.9, 43.1, 2, "43% C 2p"], [15.6, 32.7, 2, "68% C 2p"], [15.9, 39.3, 2, "55% C 2p"], [17.2, 34.9, 4, "69% C 2p"], [17.8, 60.4, 1, "31% O 2p, 29% C 2s"], [18.1, 59.1, 1, "30% C 2s, 28% O 2p"], [20.4, 41.1, 4, "40% C 2s, 33% C 2p"], [23.0, 34.2, 2, "40% C 2s, 31% C 2p"], [23.2, 37.8, 4, "53% C 2s, 28% H 1s"], [24.6, 38.4, 4, "60% C 2s, 24% C 2p"], [27.4, 38.2, 2, "67% C 2s, 23% C 2p"], [33.3, 78.0, 2, "57% O 2s"], [58.8, 60.6, 5, "99% Ir 5p", "DFT's"], [60.0, 60.1, 1, "97% Ir 5p", "DFT's"], [102.2, 46.7, 2, "96% Ir 5s", "DFT's"], [280.2, 435.5, 22, "99% C 1s", "DFT's"], [524.1, 793.7, 2, "100% O 1s", "DFT's"]], "BEB_cross_section_Å²": {"8 eV": 0.528, "10 eV": 2.04, "12 eV": 3.92, "15 eV": 7.55, "20 eV": 15.6, "30 eV": 27.0, "50 eV": 35.9, "70 eV": 37.6, "100 eV": 36.4, "200 eV": 28.8, "500 eV": 16.9, "1000 eV": 10.2}, "its_peak": {"eV": 72, "Å²": 37.6}, "BEB_rate_coefficient_for_Maxwellian_electrons_m³_per_s": {"kT = 2 eV": 2.4e-15, "kT = 3 eV": 1.3e-14, "kT = 5 eV": 6.4e-14, "kT = 10 eV": 2.9e-13}, "agreement": "Its first level, at 6.45 eV, is 1% above ωB97M-V's vertical ionisation energy without its spin–orbit shift. Its peak is 19% above that on Hartree–Fock's levels, and its rate at kT = 3 eV is 46% above theirs."}, "in_ωB97M-V": {"dipole_moment_D": 4.09, "mean_polarisability_Å³": 25.5}, "atoms_in_ωB97X-D3(BJ)_Å": "Ir 0.000 0.000 0.000; C 2.593 -1.173 1.762; C 1.975 -0.979 0.410; C 1.111 -1.913 -0.266; C 0.709 -3.269 0.239; C 0.814 -1.374 -1.570; C 0.014 -2.054 -2.640; C 1.474 -0.103 -1.688; C 1.480 0.778 -2.902; C 2.191 0.142 -0.463; C 3.075 1.320 -0.181; H 3.565 -1.688 1.674; H 2.765 -0.209 2.263; H 1.947 -1.779 2.413; H 1.450 -4.033 -0.052; H -0.266 -3.573 -0.168; H 0.628 -3.279 1.335; H -0.767 -2.695 -2.207; H -0.478 -1.322 -3.295; H 0.664 -2.689 -3.266; H 0.547 0.673 -3.473; H 1.584 1.836 -2.625; H 2.319 0.518 -3.570; H 3.103 1.548 0.894; H 4.109 1.123 -0.514; H 2.719 2.220 -0.702; C -0.802 1.679 0.083; O -1.225 2.753 0.080", "notes_on_the_results": {"doubts": ["The singlet of Ir(C5Me5)(CO) lies too close to its triplet to be sure of its spin."]}, "run_times": ["ωB97X-D3(BJ) relaxations of a neutral species, with its vibrations, and its single points in four functionals and with spin–orbit coupling, and its ions at that structure, its Hartree–Fock orbitals and its dipole in small fields, in PySCF (28 atoms): 4,342 s on 16 vCPUs (Intel Xeon).", "ωB97X-D3(BJ) single points of a neutral and its cation, with the neutral's Hartree–Fock orbitals and G0W0 levels, in PySCF (28 atoms): 653 s on 16 vCPUs (AMD EPYC)."]}